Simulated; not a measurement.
{"what": "One Xe atom of 6.8 eV hits bare Pt(111), at 30° from the normal, as an ion from a plasma would", "aimed_at": "point 16 of an evenly scattered sequence, travelling at 286° from the x axis", "series": "Other records change one of the energy, the projectile, the angle, the aim and the surface.", "method": "Born–Oppenheimer dynamics on r²SCAN forces from plane-wave PAW DFT in VASP, at a cutoff of 400 eV, with the PAW files Pt and Xe_GW, the Γ point, Gaussian smearing of 0.2 eV and no dipole correction. Our script moved the atoms by velocity Verlet, with a varying time step. The slab was relaxed in r²SCAN, to forces of 0.02 eV/Å, and starts at rest, with no thermal or zero-point motion. The Xe arrives as a neutral atom with 6.8 eV far from the surface, and stands for an ion that has been neutralised on its way in. The atoms at the slab's back are on weak springs, with friction and a mass of at least 16 daltons, so that they take up the shock as a deep solid would. Atoms over 5.5 Å to the side of the first contact have a weaker friction, which takes up what would have spread sideways, unless the projectile has touched them or they're off their sites. Spin-polarised states are tried as atoms come loose, but only for H and for those with two or more unpaired electrons when free, and not always for fast ones, which can be taken out from 1 Å beyond a bond's length. If a trial's state is lower, and the atom or group that gains the moment is loose, that gets the difference back as motion, having been pulled back by too high a state. Otherwise the difference is lost. Whatever comes clear of the slab is taken out of the cell, and its energy is corrected for the rest of its way by calculating it and the slab apart. The run ends 60 fs after the last atom had 1 eV or was on its way out, or at a limit of time or steps. It goes on for up to 510 fs after the hardest collision while a halogen, or a projectile heavier than He, is driven in and most of the energy is potential, since it may then rebound. If a bond has changed, an atom other than H is over 2 Å from its place, or the slab has gained or lost an atom, it's then relaxed with its back held, which is a sudden quench.", "surface": "The slab was cut from the bulk crystal, with 5 atomic layers. The lowest 2 are held at the bulk's places. For this impact it was repeated sideways, to 2.33 times the area. The cell is Pt₁₄₀, over 187 Å², and 9.0 Å thick. Here only 28 atoms count as its back, and the rest are free.", "known_errors": "This is one trajectory, and no yield or mean. The first collision changes smoothly with the aim and the energy, but what leaves and what damage stays can change wholly with a shift of a few tenths of an Å, as a real surface's vibrations would bring. The surface is undamaged, where one under a plasma is soon disordered. The electrons stay in their ground state, so an ion's neutralisation energy and any heating of the electrons are left out. The usual cells' sizes and frictions were tested with the learned potential NEP89 and a ZBL repulsion, on 780 impacts of Ar at 25 to 75 eV on 13 surfaces, against cells of about 800 to 1,500 atoms, which for the amorphous ones were wider but no deeper. The projectile's fate was the same in 97%, and the energy that it kept differed by a mean 0.4% of the impact's. Where either cell lost an atom off its top, both lost as many in about 70%. The counts of broken bonds differed by 28% of their mean. In r²SCAN this method passed our check against measured scattering and trapping of noble gases on Pt and W, which doesn't test damage or sputtering. For Xe of 4 to 14 eV on Pt(111), the 89 of 96 trajectories that left at the measured angles lost a mean 47% of their energy, against 53% measured at 800 K (Rettner, Barker and Bethune, Phys. Rev. Lett. 67, 2183 (1991), read off a later replot). Their mean error was 11% of the loss, and 34% of its larger changes, of which 94% had the right sign. That met the mark that we had set beforehand. Of He atoms of 8, 15 and 25 eV on W(100), in a narrower cell of 64 atoms with the c(2×2) reconstruction, 0 of 32, 4 of 32, 9 of 32 weren't reflected, which a thin slab and a short run overstate, against 1%, 6%, 20% measured (van Gorkum and Kornelsen, Radiat. Eff. 52, 25 (1980)). That met the mark that we had set beforehand.", "depths": "Depths count down from the host's top, which is the highest atom of its own elements in the slab at rest, outside any loose molecule, and are negative above that. Bonds are judged by distance.", "first_atoms_near_the_line_of_flight_in_r²SCAN": [{"atom": "Pt", "depth_Å": 0.0, "off_the_line_by_Å": 1.75, "bonded_to": "9 Pt", "its_shortest_bond_Å": 2.77, "Bader_charge_e": -0.05}, {"atom": "Pt", "depth_Å": 0.0, "off_the_line_by_Å": 1.5, "bonded_to": "9 Pt", "its_shortest_bond_Å": 2.77, "Bader_charge_e": -0.05}, {"atom": "Pt", "depth_Å": 0.0, "off_the_line_by_Å": 1.34, "bonded_to": "9 Pt", "its_shortest_bond_Å": 2.77, "Bader_charge_e": -0.05}, {"atom": "Pt", "depth_Å": 2.33, "off_the_line_by_Å": 0.39, "bonded_to": "12 Pt", "its_shortest_bond_Å": 2.77, "Bader_charge_e": 0.04}], "outcome_in_r²SCAN": "The Xe is reflected, and keeps 2.88 eV (42.4% of its energy). Nothing else leaves within 420 fs. No bond is left broken or new.", "the_trajectory_in_r²SCAN": {"fs": 420, "steps": 79, "the_projectile's_greatest_depth_Å": -1.7, "its_closest_approaches_Å": {"Pt": 2.23}, "what_came_clear": [{"what": "Xe", "through": "the top", "clear_after_fs": 360, "kinetic_energy_far_away_eV": 2.88, "degrees_from_the_normal": 49, "turned_by_degrees": 101, "cost_of_the_rest_of_its_way_when_taken_out_eV": 0.04}], "greatest_kinetic_energy_of_one_of_the_slab's_atoms_eV": {"Pt": {"in_the_trajectory": 1.12, "from_a_head-on_collision_of_two_free_atoms": 6.54}}, "where_the_energy_is_at_the_end_eV": {"the_motion_of_all_that_left": 2.88, "the_motion_of_all_that_stayed": 1.37, "potential_energy": 1.54, "taken_up_by_friction": 0.99, "lost_by_the_total's_error": 0.02}, "some_steps": {"columns": ["fs", "the projectile's depth, Å", "its kinetic energy, eV", "its nearest atom, Å", "the slab's kinetic energy, eV", "the potential energy, eV"], "rows": [[1.3, -4.41, 6.86, "Pt 4.46", 0.0, -0.06], [24.0, -3.78, 6.91, "Pt 3.81", 0.0, -0.11], [44.4, -3.21, 6.93, "Pt 3.24", 0.0, -0.12], [64.9, -2.65, 6.67, "Pt 2.71", 0.0, 0.13], [86.4, -2.11, 5.01, "Pt 2.29", 0.09, 1.7], [96.3, -1.92, 3.88, "Pt 2.23", 0.37, 2.56], [113.5, -1.74, 3.02, "Pt 2.38", 1.28, 2.48], [149.5, -1.78, 2.56, "Pt 2.49", 1.72, 2.51], [209.5, -2.48, 2.96, "Pt 3.20", 1.37, 2.39], [269.5, -3.33, 3.01, "Pt 3.63", 1.06, 2.49], [299.5, -3.75, 2.98, "Pt 3.96", 1.43, 2.03], [359.5, -4.58, 2.92, "Pt 4.77", 2.11, 1.12], [401.5, null, null, null, 1.78, 1.21]]}}, "the_hardest_collision": {"about": "The step with the greatest force on the projectile, before anything had left. Its potential energy counts from the slab at rest and the projectile far away, and is a single point in each method on r²SCAN's structures. ", "fs": 96.3, "depth_Å": -1.92, "nearest_atom": "Pt", "distance_Å": 2.23, "r²SCAN_force_eV_per_Å": 9.2, "the_projectile's_kinetic_energy_eV": 3.88, "potential_energy_eV": {"r²SCAN": 2.56, "r²SCAN+rVV10": 2.23, "PBEsol": 2.01, "RPBE": 3.33}, "the_methods'_spread": "1.32 eV, which is 19% of the impact's energy", "potential_energy_in_tests_eV": {"r²SCAN with a cutoff of 600 eV": 2.55}}, "tests": [{"test": "The whole impact again in r²SCAN, with time steps half as long", "outcome": "The Xe is reflected, and keeps 2.88 eV (42.3% of its energy). Nothing else leaves within 419 fs. No bond is left broken or new.", "the_projectile's_greatest_depth_Å": -1.7, "the_fastest_recoil_eV": 1.13}], "starting_structure": {"about": "36 atoms at and beneath the first contact, relaxed in r²SCAN. All places are in Cartesian Å, with x and y from the aim, and z from the host's top. The line of flight crosses x = y = 0 at z = 2.00.", "cell": [[14.422, 2.776, 0.0], [-9.615, 11.102, 0.0], [0.0, 0.0, 23.0]], "atoms": ["Pt -0.63 0.66 0.00", "Pt -0.63 -2.12 0.00", "Pt -3.04 2.05 0.00", "Pt -3.04 -0.73 0.00", "Pt 4.17 0.66 0.00", "Pt 1.77 4.82 0.00", "Pt 1.77 -3.50 0.00", "Pt 4.17 3.44 0.00", "Pt -5.44 3.44 0.00", "Pt 1.77 2.05 0.00", "Pt 1.77 -0.73 0.00", "Pt -0.63 3.43 0.00", "Pt -3.04 4.83 0.00", "Pt -3.04 -3.50 0.00", "Pt 4.17 -2.12 0.00", "Pt -5.44 0.66 0.00", "Pt -0.63 6.21 0.00", "Pt -0.63 -4.89 0.00", "Pt 0.97 0.66 -2.33", "Pt -1.43 2.05 -2.33", "Pt -1.43 -0.72 -2.33", "Pt 0.97 3.44 -2.33", "Pt 0.97 -2.11 -2.33", "Pt -3.84 0.66 -2.33", "Pt 3.37 2.05 -2.33", "Pt 3.38 -0.73 -2.33", "Pt -1.43 4.83 -2.33", "Pt -1.43 -3.50 -2.33", "Pt -3.83 3.44 -2.33", "Pt -3.84 -2.11 -2.33", "Pt 0.17 2.05 -4.62", "Pt 0.17 -0.72 -4.62", "Pt -2.23 0.67 -4.62", "Pt 2.57 0.67 -4.62", "Pt -2.23 3.44 -4.62", "Pt -2.23 -2.11 -4.62"]}, "run_times": ["r²SCAN relaxation in VASP (140 atoms): 4,048 s on 32 vCPUs (AMD EPYC).", "single points of a free atom or molecule in VASP, in several spin states (r²SCAN), 2 runs (1 atoms): 43 to 139 s each on 16 vCPUs (AMD EPYC).", "a leg of a r²SCAN trajectory in VASP, 4 runs (141 atoms): 1,352 to 12,263 s each on 32 vCPUs (AMD EPYC, Intel Xeon).", "single points in VASP (r²SCAN, r²SCAN+rVV10, PBEsol, RPBE), 2 runs (140 to 141 atoms): 1,139 to 1,275 s each on 32 vCPUs (AMD EPYC, Intel Xeon).", "single points of a free atom or molecule in VASP, in several spin states (r²SCAN, r²SCAN+rVV10, PBEsol, RPBE) (1 atoms): 111 s on 16 vCPUs (AMD EPYC).", "r²SCAN single point in VASP, with Bader's charges by critic2 (140 atoms): 1,088 s on 32 vCPUs (Intel Xeon).", "single point in VASP (r²SCAN), 2 runs (140 to 141 atoms): 1,228 to 1,710 s each on 32 vCPUs (AMD EPYC)."]}